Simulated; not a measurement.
{"material": "amorphous SiO₂/largely crystalline HfO₂ with an oxide layer of 75% Ba and 25% Tb", "family": "dipole layers between amorphous silica and largely crystalline hafnia", "design": {"dopant": "Tb", "codopant": "Ba", "share": 75}, "added_cations_1e14_per_cm2": {"Ba": 5.44, "Tb": 1.81}, "method": "Learned potentials made this structure. NEP89 quenched the two films, and PET-MAD relaxed them, and then, with every mass set to 25 u, melted the middle of the stack at 5000 K, held it at 3200 K for 4.5 ps, cooled it to 1400 K in 9 ps and then to 100 K, and relaxed it. r²SCAN in our DFT code at 500 eV (PAW, Γ point, dipole correction) then relaxed it for up to 12 steps, towards 0.12 eV/Å. Atoms tagged 0 stayed where the potentials put them, and those tagged 2 moved as one body. The undoped stacks' and crystalline oxides' values were calculated beforehand in our DFT code, with the same PAW files. A threshold shift is the vacuum step of a blank, which is the same stack with a layer of HfO₂, less this stack's. The learned potential is poor for open 4f shells, so it melted Y in place of Tb, and only the DFT relaxation tells the two apart. There Tb is trivalent, with its 4f electrons held in the core, so their levels are left out of the gap.", "check_against_measurements": "This method missed its check: for six elements, differences between mean shifts were 0.32 V off, where 0.25 was allowed and predicting no change gives 0.44. That supports a large change's direction, and not its size. The other quantities are unchecked. No measured shift was compared for Ba. No measured shift was compared for Tb.", "limits": "There is no silicon channel, gate metal or fixed charge, and the layer was put at the interface by hand. The potentials have no explicit long-range electrostatics. PET-MAD's energies favour large dipoles more than r²SCAN's do, so it probably exaggerates differences between layers. The slab's free faces can set its gap. The melt's height is fixed by an assumed volume for each oxide, which the added thickness mostly repeats.", "note": "This is one small glass. Its step scatters from glass to glass by 0.6 to 1.2 V, depending on the layer, so only the mean of many is a prediction. A state's shares are as our DFT code divides it among the atoms, and another division would give other shares.", "caution": "Some of these results are doubtful; see the notes after them.", "zero_of_the_shifts": "The blank only adds HfO₂ to HfO₂, which should shift nothing, yet its vacuum step lies 0.26 ± 0.05 V from that of the stack with no layer, for an unknown cause. So the zero of these shifts is unsure by about that much, and those from the blank were mostly more negative than the measured ones.", "threshold_shift_of_all_cells_V": {"mean": -1.059, "standard_error": 0.084, "cells": 127, "mean_from_the_stack_with_no_layer": -0.798}, "r2SCAN": {"vacuum_step_hafnia_less_silica_eV": 0.279, "slab_gap_eV": 3.81, "highest_filled_state_shares": {"Si": 0.0, "O": 0.94, "Hf": 0.04, "Ba": 0.01, "Tb": 0.01}, "lowest_empty_state_shares": {"Si": 0.2, "O": 0.7, "Hf": 0.0, "Ba": 0.09, "Tb": 0.01}, "threshold_shift_V": -1.759, "largest_force_left_eV_per_angstrom": 0.092, "dopants": {"Ba": {"effective_coordination_number": 4.89, "oxygen_bond_angstrom": 2.661, "share_of_its_oxygens_on_Si": 0.67, "share_of_its_oxygens_on_Hf": 0.48}, "Tb": {"effective_coordination_number": 5.16, "oxygen_bond_angstrom": 2.229, "share_of_its_oxygens_on_Si": 0.45, "share_of_its_oxygens_on_Hf": 0.73}}, "Si_O_Si_bridges": 41, "oxygens_on_one_Si": 14, "O_O_bonds": 0}, "structure_from_the_learned_potentials": {"cell_angstrom": [10.5, 10.5, 30.0], "elements": "Si O Si O O O O O O Si O O Si O O O Si O O O Si O O O Si O O O O O Si O Si Si Si Si Si Si O O O O O Si Si O O O Si O O Si O Si Si O O Si O Si O O O O Si O O O O O Si O O Hf O O O O O O O O Hf Hf O Hf O O Hf O O O O O O O O O Hf Hf Hf Hf Hf Hf Hf O Hf O O O O O Hf Hf Hf Hf O O O Hf O O O Hf O O O Hf O O O O O Hf Hf O O O O Hf O Hf O O Ba O Ba Ba O O O Ba O Tb O O Ba Tb O Ba O", "tags": "00101001100001000111111100000101000011100011011011010110011001000110111021122122111211212121211222121211122111121121221122221122221212211212122111111111111111111", "positions_angstrom": [[4.132, 8.754, 6.125], [2.688, 8.373, 5.424], [1.441, 3.522, 13.678], [7.721, 10.191, 6.487], [1.108, 0.102, 12.452], [3.812, 10.216, 6.733], [1.936, 1.716, 6.244], [4.545, 4.403, 10.899], [3.476, 7.038, 15.428], [5.612, 3.394, 6.837], [0.353, 2.418, 8.334], [10.269, 0.332, 6.84], [8.254, 7.881, 8.661], [9.431, 2.737, 10.512], [8.756, 3.938, 8.096], [3.432, 5.638, 8.544], [9.342, 2.672, 8.927], [2.645, 3.899, 12.636], [9.052, 9.62, 12.672], [6.58, 0.897, 13.0], [3.899, 7.075, 13.845], [6.936, 5.012, 10.188], [1.173, 4.759, 17.185], [1.605, 6.167, 10.327], [0.407, 1.832, 6.795], [3.043, 1.366, 8.513], [9.001, 9.326, 8.644], [4.945, 4.82, 6.414], [0.233, 7.231, 5.745], [3.005, 8.066, 10.235], [9.237, 6.753, 6.184], [0.68, 8.643, 14.052], [8.638, 3.799, 6.469], [2.546, 6.866, 9.168], [3.883, 5.871, 6.989], [1.753, 7.31, 6.271], [1.916, 7.388, 11.387], [8.097, 3.55, 17.022], [4.46, 5.532, 13.525], [9.83, 2.774, 5.968], [2.514, 5.866, 6.093], [5.71, 3.415, 8.442], [7.972, 3.12, 12.726], [0.12, 5.004, 15.987], [7.04, 8.724, 6.267], [6.309, 2.485, 10.794], [1.995, 2.364, 14.641], [8.46, 1.379, 8.449], [5.828, 3.84, 10.017], [0.102, 3.198, 12.785], [4.424, 7.41, 7.013], [0.102, 9.323, 12.672], [5.634, 8.903, 5.463], [7.823, 6.003, 11.154], [9.306, 3.59, 11.909], [9.16, 6.843, 7.806], [8.917, 5.226, 5.756], [4.217, 4.278, 12.503], [8.062, 7.339, 10.152], [3.354, 1.25, 6.945], [6.888, 8.104, 7.789], [0.585, 8.292, 11.448], [7.098, 3.296, 6.172], [4.581, 2.198, 6.433], [8.854, 0.055, 7.599], [1.031, 4.778, 14.623], [5.261, 3.176, 13.103], [1.863, 7.658, 7.89], [9.198, 5.15, 11.48], [7.204, 6.59, 12.47], [6.516, 2.352, 12.424], [8.114, 7.74, 5.521], [9.122, 1.55, 24.522], [6.786, 1.472, 19.062], [7.968, 5.057, 20.883], [6.314, 1.547, 24.572], [9.123, 5.052, 24.52], [7.933, 8.592, 20.896], [1.384, 3.298, 22.761], [3.879, 8.548, 24.523], [5.159, 5.203, 20.399], [7.928, 7.012, 18.874], [10.43, 8.514, 15.912], [10.418, 10.296, 24.149], [10.489, 5.134, 20.813], [4.212, 3.243, 20.347], [3.874, 1.554, 24.518], [5.69, 3.171, 18.839], [7.751, 1.549, 23.049], [3.537, 10.035, 15.879], [3.915, 6.797, 22.564], [2.923, 1.499, 20.767], [9.129, 8.55, 24.523], [7.538, 2.031, 17.035], [5.268, 8.409, 20.365], [3.871, 5.052, 24.524], [6.312, 5.048, 24.574], [3.908, 3.305, 22.563], [3.991, 6.804, 20.503], [5.168, 6.798, 24.149], [6.698, 8.662, 18.96], [2.502, 5.05, 23.047], [9.373, 3.49, 20.472], [9.314, 6.813, 20.431], [3.581, 8.505, 17.017], [6.634, 3.299, 22.76], [10.42, 6.799, 24.145], [5.461, 1.498, 20.686], [8.044, 10.215, 18.85], [8.319, 1.6, 20.679], [3.077, 9.708, 18.73], [9.16, 3.297, 22.566], [1.427, 4.958, 19.285], [1.389, 8.49, 19.31], [7.75, 5.049, 23.049], [4.143, 10.358, 20.38], [9.162, 10.297, 22.565], [1.064, 5.049, 24.57], [2.715, 8.543, 20.954], [9.298, 10.125, 20.432], [1.063, 1.548, 24.576], [6.32, 8.55, 24.575], [6.637, 10.298, 22.757], [5.163, 3.299, 24.147], [8.535, 8.908, 15.895], [5.537, 10.46, 18.728], [6.638, 6.8, 22.762], [5.17, 10.297, 24.147], [1.387, 10.299, 22.761], [3.913, 10.295, 22.566], [10.457, 8.456, 20.835], [9.163, 6.8, 22.563], [3.059, 3.658, 18.757], [2.506, 8.55, 23.049], [2.5, 1.549, 23.05], [0.341, 10.264, 19.192], [2.69, 5.069, 20.943], [1.39, 6.8, 22.755], [0.485, 3.102, 19.452], [10.414, 3.297, 24.149], [2.619, 7.148, 12.784], [7.755, 8.549, 23.05], [1.07, 8.547, 24.572], [0.292, 6.75, 19.003], [1.623, 1.442, 17.875], [8.457, 3.753, 18.634], [1.55, 0.149, 9.854], [7.213, 6.882, 15.161], [9.926, 6.445, 15.855], [4.991, 8.178, 13.574], [5.491, 7.81, 17.549], [6.596, 9.128, 11.888], [0.384, 0.074, 15.827], [2.037, 0.186, 14.498], [1.488, 8.367, 17.2], [6.986, 4.7, 16.722], [8.51, 0.794, 14.894], [6.744, 5.171, 18.972], [2.928, 6.777, 18.815], [3.731, 4.554, 16.421], [9.442, 3.794, 16.094]]}, "structure_after_r2SCAN": {"cell_angstrom": [10.5, 10.5, 30.0], "elements": "Si O Si O O O O O O Si O O Si O O O Si O O O Si O O O Si O O O O O Si O Si Si Si Si Si Si O O O O O Si Si O O O Si O O Si O Si Si O O Si O Si O O O O Si O O O O O Si O O Hf O O O O O O O O Hf Hf O Hf O O Hf O O O O O O O O O Hf Hf Hf Hf Hf Hf Hf O Hf O O O O O Hf Hf Hf Hf O O O Hf O O O Hf O O O Hf O O O O O Hf Hf O O O O Hf O Hf O O Ba O Ba Ba O O O Ba O Tb O O Ba Tb O Ba O", "tags": "00101001100001000111111100000101000011100011011011010110011001000110111021122122111211212121211222121211122111121121221122221122221212211212122111111111111111111", "positions_angstrom": [[4.132, 8.754, 6.125], [2.688, 8.373, 5.424], [1.338, 3.624, 13.61], [7.721, 10.191, 6.487], [1.065, 0.166, 12.281], [3.812, 10.216, 6.733], [1.936, 1.716, 6.244], [4.471, 4.417, 10.828], [3.431, 7.087, 15.334], [5.612, 3.394, 6.837], [0.353, 2.418, 8.334], [10.269, 0.332, 6.84], [8.254, 7.881, 8.661], [9.365, 2.748, 10.503], [8.756, 3.938, 8.096], [3.432, 5.638, 8.544], [9.342, 2.672, 8.927], [2.542, 3.93, 12.538], [8.969, 9.771, 12.445], [6.418, 0.913, 12.968], [3.783, 7.13, 13.743], [6.888, 5.03, 10.18], [0.976, 5.004, 16.959], [1.544, 6.184, 10.279], [0.407, 1.832, 6.795], [3.043, 1.366, 8.513], [9.001, 9.326, 8.644], [4.945, 4.82, 6.414], [0.233, 7.231, 5.745], [2.972, 8.065, 10.235], [9.237, 6.753, 6.184], [0.525, 8.777, 13.919], [8.638, 3.799, 6.469], [2.546, 6.866, 9.168], [3.883, 5.871, 6.989], [1.753, 7.31, 6.271], [1.809, 7.414, 11.345], [7.872, 3.834, 16.794], [4.343, 5.591, 13.407], [9.83, 2.774, 5.968], [2.514, 5.866, 6.093], [5.71, 3.415, 8.442], [7.872, 3.108, 12.694], [-0.069, 5.212, 15.759], [7.04, 8.724, 6.267], [6.234, 2.487, 10.763], [1.922, 2.547, 14.65], [8.46, 1.379, 8.449], [5.784, 3.856, 10.006], [0.012, 3.153, 12.766], [4.424, 7.41, 7.013], [0.006, 9.431, 12.519], [5.634, 8.903, 5.463], [7.77, 6.02, 11.151], [9.22, 3.583, 11.906], [9.16, 6.843, 7.806], [8.917, 5.226, 5.756], [4.116, 4.315, 12.427], [8.06, 7.333, 10.137], [3.354, 1.25, 6.945], [6.888, 8.104, 7.789], [0.498, 8.343, 11.331], [7.098, 3.296, 6.172], [4.581, 2.198, 6.433], [8.854, 0.055, 7.599], [0.842, 4.942, 14.402], [5.162, 3.225, 13.042], [1.863, 7.658, 7.89], [9.125, 5.151, 11.503], [7.125, 6.659, 12.423], [6.405, 2.366, 12.391], [8.114, 7.74, 5.521], [8.842, 1.886, 24.275], [6.523, 1.777, 18.834], [7.696, 5.402, 20.618], [6.033, 1.883, 24.325], [8.842, 5.388, 24.272], [7.67, 8.935, 20.646], [1.103, 3.634, 22.513], [3.598, 8.884, 24.276], [4.908, 5.511, 20.161], [7.743, 7.361, 18.629], [10.219, 8.689, 15.748], [10.137, 10.632, 23.901], [10.233, 5.452, 20.576], [3.972, 3.558, 20.122], [3.593, 1.89, 24.271], [5.416, 3.482, 18.56], [7.47, 1.885, 22.802], [3.446, 10.038, 15.625], [3.634, 7.133, 22.316], [2.657, 1.811, 20.505], [8.848, 8.886, 24.275], [7.34, 2.309, 16.843], [5.016, 8.751, 20.204], [3.59, 5.388, 24.276], [6.032, 5.384, 24.326], [3.628, 3.641, 22.316], [3.758, 7.122, 20.277], [4.887, 7.134, 23.902], [6.476, 8.978, 18.818], [2.221, 5.386, 22.8], [9.087, 3.833, 20.233], [9.08, 7.129, 20.195], [3.385, 8.601, 16.89], [6.353, 3.635, 22.512], [10.14, 7.135, 23.897], [5.203, 1.818, 20.44], [7.806, 10.539, 18.611], [8.046, 1.937, 20.424], [2.842, 9.993, 18.48], [8.879, 3.633, 22.318], [1.171, 5.264, 19.053], [1.14, 8.814, 19.088], [7.47, 5.385, 22.801], [3.878, 10.664, 20.142], [8.882, 10.633, 22.318], [0.783, 5.385, 24.323], [2.451, 8.867, 20.709], [9.054, 10.464, 20.19], [0.782, 1.884, 24.329], [6.039, 8.886, 24.327], [6.356, 10.634, 22.509], [4.882, 3.635, 23.899], [8.333, 9.117, 15.735], [5.3, 10.741, 18.496], [6.358, 7.136, 22.515], [4.89, 10.633, 23.9], [1.106, 10.635, 22.513], [3.632, 10.631, 22.318], [10.193, 8.789, 20.593], [8.882, 7.136, 22.315], [2.799, 3.948, 18.56], [2.225, 8.886, 22.802], [2.219, 1.885, 22.802], [0.091, 10.578, 18.939], [2.428, 5.419, 20.696], [1.109, 7.136, 22.507], [0.198, 3.416, 19.214], [10.133, 3.633, 23.902], [2.448, 7.179, 12.763], [7.474, 8.885, 22.803], [0.789, 8.883, 24.324], [0.059, 7.066, 18.768], [1.376, 1.777, 17.69], [8.204, 4.132, 18.381], [1.506, 0.131, 9.791], [6.973, 7.124, 15.05], [9.731, 6.647, 15.607], [4.851, 8.228, 13.379], [5.282, 7.898, 17.516], [6.53, 9.188, 11.78], [0.198, 0.254, 15.64], [1.904, 0.333, 14.388], [1.3, 8.579, 16.978], [6.725, 4.928, 16.434], [8.339, 0.974, 14.834], [6.467, 5.562, 18.68], [2.701, 7.099, 18.586], [3.667, 4.581, 16.277], [9.23, 4.03, 15.87]]}, "notes_on_the_results": {"known_limit": "Where our DFT code holds a lanthanide's 4f shell in the core, it uses pslibrary's PAW files with an added f projector. That projector was set by agreement with VASP, so a repeat in VASP isn't wholly independent. "}, "run_times": ["melt and quench of 2 cells with the learned potential PET-MAD, 64 runs (161 atoms): 2,252 to 5,806 s each on 4 vCPUs (AMD EPYC, Intel Xeon).", "r²SCAN relaxation in our DFT code, 127 runs (161 atoms): 147 to 1,047 s each on 16 vCPUs (AMD EPYC, Intel Xeon).", "HSE06 single point in our DFT code, 4 runs (161 atoms): 501 to 868 s each on 16 vCPUs (AMD EPYC, Intel Xeon)."]}